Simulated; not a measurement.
{"material": "amorphous SiO₂/largely crystalline HfO₂ with an oxide layer of 75% Ca and 25% Ra", "family": "dipole layers between amorphous silica and largely crystalline hafnia", "design": {"dopant": "Ca", "codopant": "Ra", "share": 25}, "added_cations_1e14_per_cm2": {"Ca": 5.44, "Ra": 1.81}, "method": "Learned potentials made this structure. NEP89 quenched the two films, and PET-MAD relaxed them, and then, with every mass set to 25 u, melted the middle of the stack at 5000 K, held it at 3200 K for 4.5 ps, cooled it to 1400 K in 9 ps and then to 100 K, and relaxed it. r²SCAN at 500 eV (PAW, Γ point, dipole correction) then relaxed it for up to 12 steps, towards 0.12 eV/Å. Atoms tagged 0 stayed where the potentials put them, and those tagged 2 moved as one body. The undoped stacks' and crystalline oxides' values were calculated beforehand in the DFT code, with the same PAW files. A threshold shift is the vacuum step of a blank, which is the same stack with a layer of HfO₂, less this stack's.", "check_against_measurements": "This method missed its check: for six elements, differences between mean shifts were 0.32 V off, where 0.25 was allowed and predicting no change gives 0.44. That supports a large change's direction, and not its size. The other quantities are unchecked. No measured shift was compared for Ca. No measured shift was compared for Ra.", "limits": "There is no silicon channel, gate metal or fixed charge, and the layer was put at the interface by hand. The potentials have no explicit long-range electrostatics. PET-MAD's energies favour large dipoles more than r²SCAN's do, so it probably exaggerates differences between layers. The slab's free faces can set its gap. The melt's height is fixed by an assumed volume for each oxide, which the added thickness mostly repeats.", "note": "This is one small glass. Its step scatters from glass to glass by 0.6 to 1.2 V, depending on the layer, so only the mean of many is a prediction. A state's shares are as the DFT code divides it among the atoms, and another division would give other shares.", "zero_of_the_shifts": "The blank only adds HfO₂ to HfO₂, which should shift nothing, yet its vacuum step lies 0.26 ± 0.05 V from that of the stack with no layer, for an unknown cause. So the zero of these shifts is unsure by about that much, and those from the blank were mostly more negative than the measured ones.", "threshold_shift_of_all_cells_V": {"mean": -1.107, "standard_error": 0.083, "cells": 127, "mean_from_the_stack_with_no_layer": -0.846}, "r2SCAN": {"vacuum_step_hafnia_less_silica_eV": 0.361, "slab_gap_eV": 3.607, "highest_filled_state_shares": {"O": 0.92, "Si": 0.0, "Hf": 0.03, "Ra": 0.01, "Ca": 0.03}, "lowest_empty_state_shares": {"O": 0.69, "Si": 0.23, "Hf": 0.01, "Ra": 0.02, "Ca": 0.05}, "threshold_shift_V": -1.945, "largest_force_left_eV_per_angstrom": 0.298, "dopants": {"Ca": {"effective_coordination_number": 3.94, "oxygen_bond_angstrom": 2.25, "share_of_its_oxygens_on_Si": 0.37, "share_of_its_oxygens_on_Hf": 0.58}, "Ra": {"effective_coordination_number": 5.61, "oxygen_bond_angstrom": 2.775, "share_of_its_oxygens_on_Si": 0.23, "share_of_its_oxygens_on_Hf": 0.69}}, "Si_O_Si_bridges": 47, "oxygens_on_one_Si": 3, "O_O_bonds": 0}, "structure_from_the_learned_potentials": {"cell_angstrom": [10.5, 10.5, 29.0], "elements": "O O Si O O O O Si O O O Si O O O Si O Si Si O O O O O O O Si O Si Si O O O Si O O Si O Si O Si O O O O Si O O Si O Si O O O O Si O O Si O O Si Si O O Si Si O Si Si O O O Hf O Hf O Hf Hf Hf Hf Hf O O O O O Hf O O O O O O O Hf O Hf O Hf O Hf O O Hf O Hf O Hf O O O Hf O O O O Hf O O O O O Hf O Hf Hf O O O Hf O Hf O O O O Hf O Hf O O O O O Ra Ra Ca O Ca Ca Ca O O O Ca O O Ca O", "tags": "0111011001111001111101001101100101010000011001100000110001111011000011011112221212222212111212112221222111221211112221221212112112111111222221211111111111111111", "positions_angstrom": [[8.967, 6.445, 8.299], [9.422, 9.891, 12.614], [9.572, 2.3, 13.181], [4.853, 6.85, 9.849], [9.405, 0.626, 8.185], [8.52, 6.093, 12.608], [9.366, 4.837, 10.502], [9.169, 3.607, 6.43], [5.308, 5.463, 5.471], [6.094, 2.871, 13.723], [7.387, 8.484, 12.701], [7.402, 7.064, 11.932], [3.882, 8.287, 11.979], [7.286, 8.563, 8.063], [1.901, 3.538, 7.712], [0.279, 0.044, 12.019], [8.274, 10.466, 10.482], [2.082, 4.377, 9.094], [9.565, 10.308, 9.535], [2.825, 9.456, 9.831], [4.008, 9.13, 7.552], [3.704, 4.63, 9.171], [6.119, 5.39, 7.904], [0.86, 5.498, 8.972], [6.075, 9.864, 10.989], [9.228, 1.664, 14.601], [3.455, 10.267, 8.547], [5.834, 2.002, 11.261], [3.004, 9.558, 11.434], [6.698, 5.622, 6.352], [3.082, 10.198, 5.39], [0.337, 0.253, 10.41], [2.336, 0.606, 7.723], [7.602, 9.924, 11.887], [7.866, 4.524, 6.005], [8.328, 2.337, 12.11], [9.377, 0.523, 6.558], [7.292, 7.122, 5.996], [1.704, 3.716, 6.109], [3.676, 7.601, 5.256], [1.979, 0.696, 6.129], [1.655, 9.69, 12.345], [5.882, 6.494, 12.19], [3.804, 6.419, 7.436], [4.608, 0.813, 9.07], [2.107, 4.721, 12.016], [7.002, 0.432, 13.081], [8.884, 2.026, 6.106], [8.414, 7.812, 8.973], [9.402, 3.874, 8.015], [4.685, 5.792, 8.627], [0.396, 0.261, 5.981], [1.867, 3.828, 10.631], [2.447, 3.846, 13.278], [2.661, 4.949, 5.546], [9.754, 5.168, 8.92], [0.123, 4.007, 5.748], [9.793, 3.935, 13.232], [6.82, 2.014, 12.607], [3.354, 5.767, 11.78], [7.749, 7.373, 10.394], [7.172, 8.71, 6.429], [9.732, 5.116, 12.07], [3.828, 0.468, 11.611], [8.358, 9.813, 6.06], [4.127, 9.036, 5.935], [3.829, 6.07, 5.853], [2.122, 2.226, 5.553], [4.466, 6.851, 11.418], [5.184, 0.646, 10.623], [5.762, 9.239, 5.763], [9.716, 8.73, 9.187], [9.178, 4.534, 18.114], [7.36, 3.25, 18.503], [2.081, 4.606, 18.123], [3.858, 9.491, 22.209], [0.357, 5.61, 23.689], [2.106, 1.655, 23.312], [3.873, 8.406, 17.969], [7.354, 4.247, 22.219], [5.604, 6.018, 19.63], [2.107, 6.907, 23.317], [9.097, 5.658, 21.737], [7.359, 8.055, 23.744], [9.094, 0.407, 21.726], [0.356, 8.053, 23.74], [3.864, 10.025, 20.049], [0.356, 4.244, 22.214], [7.35, 7.062, 19.711], [2.007, 7.247, 17.847], [7.338, 9.696, 19.909], [5.609, 8.377, 21.928], [7.166, 3.372, 16.466], [2.105, 5.656, 21.734], [0.321, 7.057, 19.71], [0.243, 8.476, 18.135], [7.354, 2.802, 23.742], [7.356, 9.493, 22.209], [9.103, 3.131, 21.925], [9.09, 5.954, 19.562], [9.105, 8.377, 21.925], [0.355, 9.492, 22.211], [7.351, 0.36, 23.683], [0.382, 4.554, 20.116], [7.339, 8.475, 18.019], [0.305, 9.684, 19.968], [9.102, 1.656, 23.311], [5.604, 3.13, 21.928], [1.997, 0.426, 19.646], [5.608, 5.659, 21.735], [7.369, 1.714, 19.895], [3.83, 7.135, 19.647], [0.41, 3.225, 18.472], [0.352, 1.691, 19.82], [3.858, 0.357, 23.682], [2.108, 3.128, 21.922], [0.356, 2.8, 23.735], [9.086, 0.624, 19.527], [5.603, 0.408, 21.724], [3.857, 8.052, 23.739], [7.374, 4.542, 20.096], [2.106, 8.378, 21.925], [9.095, 9.856, 17.904], [5.608, 6.906, 23.322], [2.114, 9.778, 17.993], [3.846, 3.504, 18.169], [5.604, 1.653, 23.312], [3.815, 8.076, 15.952], [5.639, 4.665, 18.162], [0.348, 0.36, 23.682], [5.716, 0.466, 19.597], [9.064, 2.083, 18.083], [2.07, 5.96, 19.597], [3.86, 4.538, 20.073], [7.183, 8.785, 15.979], [2.559, 1.983, 18.534], [7.353, 5.61, 23.699], [9.105, 6.908, 23.321], [3.853, 2.8, 23.741], [3.856, 4.244, 22.216], [2.103, 0.405, 21.729], [5.633, 7.242, 17.85], [3.856, 5.61, 23.691], [9.054, 7.278, 17.869], [4.12, 3.427, 16.206], [5.74, 5.353, 15.6], [1.827, 0.795, 15.769], [5.343, 9.214, 14.664], [0.702, 2.912, 16.562], [1.854, 7.104, 15.676], [3.916, 2.238, 13.256], [9.015, 9.735, 15.217], [0.432, 1.547, 12.647], [0.385, 8.701, 16.03], [0.756, 5.698, 12.177], [9.267, 3.538, 15.874], [5.412, 2.077, 18.379], [5.498, 9.816, 17.943], [5.673, 1.773, 16.017], [4.222, 0.617, 14.765]]}, "structure_after_r2SCAN": {"cell_angstrom": [10.5, 10.5, 29.0], "elements": "O O Si O O O O Si O O O Si O O O Si O Si Si O O O O O O O Si O Si Si O O O Si O O Si O Si O Si O O O O Si O O Si O Si O O O O Si O O Si O O Si Si O O Si Si O Si Si O O O Hf O Hf O Hf Hf Hf Hf Hf O O O O O Hf O O O O O O O Hf O Hf O Hf O Hf O O Hf O Hf O Hf O O O Hf O O O O Hf O O O O O Hf O Hf Hf O O O Hf O Hf O O O O Hf O Hf O O O O O Ra Ra Ca O Ca Ca Ca O O O Ca O O Ca O", "tags": "0111011001111001111101001101100101010000011001100000110001111011000011011112221212222212111212112221222111221211112221221212112112111111222221211111111111111111", "positions_angstrom": [[8.967, 6.445, 8.299], [9.398, 10.136, 12.626], [9.604, 2.572, 13.036], [4.843, 6.873, 9.819], [9.405, 0.626, 8.185], [8.553, 6.294, 12.549], [9.303, 4.905, 10.46], [9.169, 3.607, 6.43], [5.308, 5.463, 5.471], [6.237, 3.277, 13.398], [7.448, 8.621, 12.684], [7.377, 7.217, 11.912], [3.787, 8.318, 11.917], [7.286, 8.563, 8.063], [1.901, 3.538, 7.712], [0.283, 0.216, 12.028], [8.246, 10.514, 10.456], [2.084, 4.386, 9.09], [9.551, 10.331, 9.553], [2.788, 9.512, 9.824], [4.008, 9.13, 7.552], [3.713, 4.616, 9.148], [6.119, 5.39, 7.904], [0.86, 5.498, 8.972], [6.078, 9.918, 11.027], [9.22, 2.165, 14.52], [3.455, 10.267, 8.547], [5.861, 2.084, 11.106], [2.969, 9.636, 11.432], [6.698, 5.622, 6.352], [3.082, 10.198, 5.39], [0.311, 0.335, 10.404], [2.336, 0.606, 7.723], [7.614, 10.067, 11.912], [7.866, 4.524, 6.005], [8.42, 2.487, 11.91], [9.377, 0.523, 6.558], [7.292, 7.122, 5.996], [1.704, 3.716, 6.109], [3.676, 7.601, 5.256], [1.979, 0.696, 6.129], [1.631, 9.825, 12.334], [5.869, 6.641, 12.18], [3.804, 6.419, 7.436], [4.608, 0.813, 9.07], [2.03, 4.883, 11.956], [7.025, 0.693, 13.003], [8.884, 2.026, 6.106], [8.414, 7.812, 8.973], [9.402, 3.874, 8.015], [4.685, 5.792, 8.627], [0.396, 0.261, 5.981], [1.869, 3.862, 10.622], [2.279, 3.995, 13.211], [2.661, 4.949, 5.546], [9.754, 5.168, 8.92], [0.123, 4.007, 5.748], [9.845, 4.18, 13.084], [6.899, 2.244, 12.422], [3.39, 5.769, 11.707], [7.686, 7.413, 10.353], [7.172, 8.71, 6.429], [9.734, 5.343, 11.963], [3.844, 0.527, 11.597], [8.358, 9.813, 6.06], [4.127, 9.036, 5.935], [3.829, 6.07, 5.853], [2.122, 2.226, 5.553], [4.455, 6.922, 11.396], [5.197, 0.676, 10.61], [5.762, 9.239, 5.763], [9.704, 8.745, 9.218], [8.96, 6.097, 18.0], [7.187, 4.883, 18.251], [1.878, 6.338, 17.84], [3.698, 11.115, 22.036], [0.196, 7.234, 23.516], [1.945, 3.279, 23.14], [3.685, 10.022, 18.055], [7.193, 5.871, 22.046], [5.467, 7.595, 19.517], [1.946, 8.531, 23.144], [8.936, 7.281, 21.565], [7.198, 9.679, 23.571], [8.934, 2.031, 21.553], [0.196, 9.677, 23.567], [3.718, 11.638, 19.798], [0.195, 5.868, 22.042], [7.235, 8.655, 19.663], [1.933, 8.917, 17.981], [7.164, 11.335, 19.758], [5.448, 10.001, 21.756], [7.002, 4.961, 16.2], [1.944, 7.28, 21.561], [0.162, 8.659, 19.664], [0.138, 10.03, 18.065], [7.193, 4.426, 23.569], [7.195, 11.117, 22.037], [8.942, 4.755, 21.753], [8.957, 7.515, 19.45], [8.945, 10.001, 21.753], [0.194, 11.116, 22.038], [7.19, 1.984, 23.511], [0.253, 6.136, 19.918], [7.249, 9.999, 18.03], [0.156, 11.352, 19.84], [8.941, 3.28, 23.139], [5.444, 4.754, 21.755], [1.807, 2.122, 19.448], [5.447, 7.283, 21.563], [7.196, 3.343, 19.629], [3.696, 8.732, 19.684], [0.196, 4.893, 18.154], [0.14, 3.345, 19.528], [3.697, 1.981, 23.51], [1.947, 4.752, 21.75], [0.196, 4.424, 23.562], [8.923, 2.23, 19.315], [5.443, 2.031, 21.551], [3.696, 9.676, 23.567], [7.196, 6.128, 19.932], [1.946, 10.001, 21.752], [8.964, 11.378, 17.767], [5.447, 8.53, 23.149], [1.91, 11.422, 17.863], [3.659, 5.178, 17.935], [5.443, 3.277, 23.14], [3.672, 9.439, 16.073], [5.513, 6.279, 18.006], [0.187, 1.984, 23.509], [5.556, 2.106, 19.351], [8.86, 3.618, 17.774], [1.916, 7.539, 19.502], [3.663, 6.131, 19.873], [7.096, 9.86, 15.988], [2.323, 3.683, 18.287], [7.192, 7.234, 23.527], [8.944, 8.532, 23.149], [3.692, 4.424, 23.569], [3.696, 5.868, 22.044], [1.942, 2.029, 21.557], [5.469, 8.908, 17.931], [3.695, 7.234, 23.518], [8.937, 8.823, 17.827], [3.911, 5.301, 16.004], [5.818, 7.299, 15.636], [1.692, 2.401, 15.593], [5.236, 10.762, 15.261], [0.41, 4.638, 16.232], [1.841, 8.114, 15.977], [3.994, 2.731, 12.735], [8.996, 10.441, 15.111], [0.444, 1.742, 12.591], [0.361, 9.806, 16.028], [0.751, 5.931, 11.943], [8.924, 4.226, 15.523], [5.167, 3.691, 18.124], [5.419, 11.447, 17.672], [5.328, 3.608, 15.662], [4.096, 1.998, 14.709]]}, "run_times": ["melt and quench of 2 cells with the learned potential PET-MAD, 64 runs (160 atoms): 3,443 to 6,582 s each on 4 vCPUs (AMD EPYC, Intel Xeon).", "r²SCAN relaxation, 127 runs (160 atoms): 231 to 2,718 s each on 16 vCPUs (AMD EPYC, Intel Xeon).", "HSE06 single point, 4 runs (160 atoms): 812 to 946 s each on 16 vCPUs (Intel Xeon)."]}